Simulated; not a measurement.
{"formula": "Eu2Ru2O7", "space_group": "Fd-3m", "property": "Mössbauer parameters", "of": {"nucleus": "151Eu"}, "method": {"name": "r²SCAN", "program": "dft", "known_error": "In our tests its isomer shifts missed 26 measured ones by 1.3 mm/s on average, of a range of 14."}, "notes": ["The parameters are for atoms at rest. Velocities are for the γ ray of 21.54 keV. The coupling is eQVzz, for the ground level's tabulated quadrupole moment Q of +903 mb (Stone, IAEA, INDC(NDS)-0833, 2021).", "The isomer shift is against EuF₃, from the density at the nucleus by a straight line that is fitted to the measured shifts of 26 sites. It spreads the shifts of Eu(II) about half as widely again as they are measured. For Eu(III) it has held only in oxides and a fluoride. Beside Cl and Br, r²SCAN left that ion partly divalent, and its shift 4 mm/s too low. We haven't compared this nucleus's calculated couplings with measured ones.", "Spin–orbit coupling is left out, which can move the gradients at and beside Eu. In our tests it moved some heavy elements' by next to nothing, and Bi's in Bi₂Se₃ by over half.", "The gradients are those of the magnetic state, whose order, uneven filling of the orbitals or slight distortion can give a site a gradient or an asymmetry that the structure's symmetry forbids.", "In a metal, Eu that is really trivalent or of intermediate valence can come out too nearly divalent, with a shift that is several mm/s too low.", "The remaining notes are on the crystal's structure and ground state.", "r²SCAN can make the volume of a compound of divalent Eu 5% too small. It also binds trivalent Eu too weakly, by about 0.6 eV for each Eu atom beyond its usual error, in our test against measurement.", "r²SCAN can give a metal moments that are too large, or that the real one lacks, and can choose the wrong order."], "caution": "The crystal's structure or ground state is in some doubt; see the notes after the results.", "values": {"sites": {"Eu": {"isomer_shift_mm_per_s": -1.6, "quadrupole_coupling_mm_per_s": null}}}, "structure": {"origin_choice": 2, "cell": {"a": 10.291}, "sites": [["Eu", "16c", 0, 0, 0], ["Ru", "16d", 0.5, 0.5, 0.5], ["O", "8a", 0.125, 0.125, 0.125], ["O", "48f", 0.4211, 0.125, 0.125]], "relaxed_in": "r²SCAN", "starting_structure": "a calculated one from the Materials Project"}, "ground_state": {"method": "r²SCAN", "program": "dft", "energy_above_hull_meV_per_atom": 0, "magnetic_order": "ferrimagnetic", "kind_of_order_is_decided_in_this_method": false}, "notes_on_the_results": {"notes": ["At Eu the calculation gives a quadrupole coupling eQVzz of −27.89 to −25.94 mm/s, from Vzz = −22.2 to −20.6 along ⟨111⟩ (towards a neighbouring O) and η = 0.08 to 0.25, with Vzz in 10²¹ V/m².", "No quadrupole coupling is given as a value, since the f shell isn't half full, and this calculation can't be relied on for which of its orbitals are filled.", "No hyperfine field is given, since in our tests at Eu and Gd its contact part was 3 to 8 times the whole measured field.", "The remaining notes are on the crystal's structure and ground state.", "Its Eu has a moment of about 6 μB, which marks it as trivalent, or nearly so. The real trivalent ion has no moment in its ground state, since its orbital moment, which is left out here, cancels its spin. r²SCAN also puts its one empty majority-spin 4f level at or just above the Fermi level, which closes any real gap or makes it far too narrow.", "The magnetic order is undecided, since the states that were compared may fill their orbitals differently.", "In its magnetic order, a distortion strains the crystal by up to 0.2% and shifts atoms by up to 0.04 Å, which is averaged out in the structure that is given.", "r²SCAN puts europium's filled 4f states too high, which often closes a gap, and then makes its magnetic order unreliable. In that functional the crystal's electrons nearly fill whole bands, so the real one may well be a semiconductor.", "The ground state leaves out spin–orbit coupling, which is strong on Ru, and can change or remove the moments, and with them the order and any gap."]}, "run_times": {"this_property": ["r²SCAN single point with electric field gradients, 2 runs (22 atoms, spin-polarised): 1.9 min (7×7×7 k-mesh) and 4.0 min (9×9×9 k-mesh) on 16 vCPUs (AMD EPYC)."]}}